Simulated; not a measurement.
{"formula": "ScMgPd2", "space_group": "P4/mmm", "property": "phonon-limited electrical resistivity", "method": {"name": "Harmonic phonons and their coupling to the electrons by linear response in r²SCAN, without spin–orbit coupling, and then the Boltzmann equation, whose result our own script scales to the converged plasma energy", "program": "dft", "known_error": "In our tests it gave 0.35 to 1.6 times the measured resistivities of 37 compounds, and typically 0.85 times."}, "notes": ["The mesh of phonons stands for a supercell 12 Å wide. The electrons' smearing of 0.4 eV, with which the phonons were calculated, can hide a weak charge-density wave. For the sums over the Fermi surface, the phonons and their coupling were interpolated onto a much denser mesh.", "The resistivity that is given without an axis is the inverse of the conductivity's mean over directions, the mean free path is a mean too, and the plasma energy a root mean square.", "In our tests on 20 superconductors, λ in r²SCAN was typically 1.5 times the value inferred from experiment."], "structure": {"cell": {"a": 3.263, "c": 6.339}, "sites": [["Sc", "1a", 0, 0, 0], ["Mg", "1b", 0, 0, 0.5], ["Pd", "2h", 0.5, 0.5, 0.2529]], "relaxed_in": "r²SCAN", "starting_structure": "a calculated one from the Alexandria database"}, "values": {"resistivity_300K_microohm_cm": 8.6, "resistivity_by_axis_300K_microohm_cm": {"a": 9.0, "c": 7.9}, "resistivity_rise_300K_percent_per_K": 0.35, "resistivity_77K_microohm_cm": 1.7, "resistivity_of_8nm_wire_along_best_of_three_axes_300K_microohm_cm": 12, "current_weighted_mean_free_path_300K_nm": 13, "drude_lifetime_300K_fs": 15, "electronic_thermal_conductivity_by_wiedemann_franz_300K_W_per_m_K": 85, "plasma_energy_eV": 6.2, "plasma_energy_by_axis_eV": {"a": 6.0, "c": 6.6}, "root_mean_square_fermi_speed_1e6_m_per_s": 0.78, "states_of_both_spins_at_fermi_level_per_eV_per_atom": 0.42, "electron_phonon_coupling_lambda": 0.24, "transport_electron_phonon_coupling": 0.3, "phonon_energy_below_which_half_of_the_transport_coupling_lies_meV": 10, "phonon_energy_below_which_half_of_the_resistivity_at_77K_lies_meV": 9.6}, "ground_state": {"method": "r²SCAN", "program": "dft", "energy_above_hull_meV_per_atom": 0, "magnetic_order": "none"}, "notes_on_the_results": {"notes": ["In μΩ cm, the resistivity is 1207 times the transport coupling, λ_tr, over the square of the plasma energy in eV, times 0.98 for how fully 300 K excites the phonons, and times 0.94 for the rest: the current favours the states that scatter least, and the bands change within kT of the Fermi level. The rise with temperature and the value at 77 K are by Ziman's formula, which at 77 K lay 10 to 80% above the full Boltzmann equation in our tests.", "The wire is a square one along c, the best of three directions at right angles, whose walls scatter every electron diffusely. Wires in other directions may differ: in our two tests on cubic metals, they gave up to 7% more in NiAl, and about twice as much in ReO₃.", "The mean free path isn't scaled to the converged plasma energy, and its convergence with the mesh for the Fermi surface wasn't checked. With an eighth of the points on the mesh for the Fermi surface, the resistivity comes out 1% higher, and changes by up to 3% along single directions, and the wire's differs by 2%. The full mesh's density of states is within 3% of the converged one. The phonons' own mesh wasn't refined. At q = (0, 0, 0.5), q = (0.5, 0, 0), q = (0.5, 0, 0.5) and q = (0.5, 0.5, 0) in the reciprocal axes of the cell that is given, where a distortion would double the primitive cell, the phonons are merely interpolated, so an instability there could be missed."]}, "run_times": {"this_property": ["r²SCAN single point (4 atoms, 128 k-points): 4 s on 4 vCPUs (AMD EPYC).", "r²SCAN relaxation (4 atoms, 512 k-points, 3 steps): 7 s on 4 vCPUs (Intel Xeon).", "r²SCAN relaxation (4 atoms, 3,150 k-points, 2 steps): 8 s on 16 vCPUs (Intel Xeon).", "r²SCAN DFPT electron–phonon coupling with its ground state, Boltzmann resistivity and Eliashberg equations (4 atoms, 486 k-points, 18-point q-mesh, 18,000-point fine k- and q-mesh): 21 min on 16 vCPUs (Intel Xeon).", "Together these used 5.8 vCPU-hours."]}}